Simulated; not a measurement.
{"formula": "TiCuAu4", "space_group": "Pmmm", "property": "magnetic moments under pressure", "method": {"name": "r²SCAN, from cells of slightly less and more volume with the shape and atoms relaxed, at 0 K", "program": "dft", "known_error": "In our tests of r²SCAN on three strongly magnetic metals, the net moment's fall with pressure was within 12% of the measured one in two of them, but three times too small in YFe₂, and in 29 crystals whose d ln m/d ln V was 1 or more, another meta-GGA found no magnetic order in half, and typically differed by a factor of two in the rest."}, "notes": ["The values leave out spin–orbit coupling.", "The remaining notes are on the crystal's structure and ground state.", "r²SCAN can give a metal moments that are too large, or that the real one lacks, and can choose the wrong order."], "caution": "The crystal's structure or ground state is in some doubt; see the notes after the results.", "structure": {"cell": {"a": 3.067, "b": 3.608, "c": 8.873}, "sites": [["Ti", "1a", 0, 0, 0], ["Cu", "1h", 0.5, 0.5, 0.5], ["Au", "2q", 0, 0, 0.3443], ["Au", "2t", 0.5, 0.5, 0.1648]], "relaxed_in": "r²SCAN", "starting_structure": "a calculated one from the Open Quantum Materials Database"}, "values": {"log_moment_slope_with_log_volume": 2.48, "hydrostatic_bulk_modulus_GPa": 151}, "ground_state": {"method": "r²SCAN", "program": "dft", "energy_above_hull_meV_per_atom": 57, "magnetic_order": "antiferromagnetic", "kind_of_order_is_decided_in_this_method": false}, "notes_on_the_results": {"notes": ["With 2% less and more volume (steps of 0.02 in ln V), and the shape and atoms relaxed, in the same magnetic order, the pressure changes by +3.19 and −2.85 GPa, which is a bulk modulus of 151 GPa. Each 1% of volume changes a by 0.45%, b by 0.27% and c by 0.28%.", "The integral of the spin density's size, which is 0.16 μB per atom, changes by −4.94% when squeezed and by +4.99% when stretched, so d ln m/d ln V is 2.48.", "The remaining notes are on the crystal's structure and ground state.", "The crystal's relaxation began in space group P4/mmm with 6 atoms in the primitive cell, and didn't keep that symmetry.", "The magnetic order is undecided, since the lowest states are too close to rank with confidence.", "Against the structure on which the magnetic orders were first compared, the lowest one's relaxation strains the crystal by up to 9.4%."]}, "run_times": {"this_property": ["r²SCAN relaxation in a fixed cell, 8 runs (24 atoms, 240 k-points, spin-polarised): from 71 s (2 steps) to 4.2 min (4 steps) on 16 vCPUs, summing to 19 min."]}}